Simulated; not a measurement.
{"formula": "Pd12Ag3Ge", "space_group": "P4/mmm", "property": "electric field gradients and quadrupole couplings", "method": {"name": "r²SCAN", "program": "our DFT code", "known_error": "In our tests on 74 crystals, none a known magnet or with a U, 83 quadrupole couplings lay typically 10% from the measured ones, but small ones can be far off, and in four salts with nearly degenerate d orbitals Fe's Mössbauer splittings were mostly 1.6 to 3 times too large."}, "notes": ["The gradients are for atoms at rest. Vzz is the tensor's principal value of largest size. A coupling is the size of eQVzz/h, for the isotope's tabulated quadrupole moment Q (Stone, IAEA, INDC(NDS)-0833, 2021). A site's number counts its element's sites in the structure's order."], "caution": "Some of these results are doubtful; see the notes after them.", "values": {"sites": {"Pd1": {"Vzz_1e21_V_per_m2": 3.15, "asymmetry": 0.0, "isotope": "105Pd", "quadrupole_coupling_size_MHz": 50.2, "highest_NQR_line_MHz": 15.1}, "Pd2": {"Vzz_1e21_V_per_m2": -3.74, "asymmetry": 0.0, "isotope": "105Pd", "quadrupole_coupling_size_MHz": 59.8, "highest_NQR_line_MHz": 17.9}, "Pd3": {"Vzz_1e21_V_per_m2": 2.36, "asymmetry": 0.0, "isotope": "105Pd", "quadrupole_coupling_size_MHz": 37.7, "highest_NQR_line_MHz": 11.3}, "Pd4": {"Vzz_1e21_V_per_m2": 2.34, "asymmetry": 0.28, "isotope": "105Pd", "quadrupole_coupling_size_MHz": 37.3, "highest_NQR_line_MHz": 11.0}, "Pd5": {"Vzz_1e21_V_per_m2": -3.81, "asymmetry": 0.76, "isotope": "105Pd", "quadrupole_coupling_size_MHz": 60.8, "highest_NQR_line_MHz": 16.7}, "Ag1": {"Vzz_1e21_V_per_m2": -0.22, "asymmetry": 0.0}, "Ag2": {"Vzz_1e21_V_per_m2": 0.6, "asymmetry": 0.0}, "Ge": {"Vzz_1e21_V_per_m2": -2.65, "asymmetry": 0.0, "Vzz_axis": "along c", "isotope": "73Ge", "quadrupole_coupling_size_MHz": 12.5, "highest_NQR_line_MHz": 2.09}}}, "structure": {"cell": {"a": 3.995, "c": 15.323}, "sites": [["Pd", "1a", 0, 0, 0], ["Pd", "1b", 0, 0, 0.5], ["Pd", "2g", 0, 0, 0.2538], ["Pd", "4i", 0, 0.5, 0.1269], ["Pd", "4i", 0, 0.5, 0.3828], ["Ag", "1c", 0.5, 0.5, 0], ["Ag", "2h", 0.5, 0.5, 0.254], ["Ge", "1d", 0.5, 0.5, 0.5]], "relaxed_in": "r²SCAN", "starting_structure": "a calculated one from the Alexandria database"}, "ground_state": {"method": "r²SCAN", "program": "our DFT code", "energy_above_hull_meV_per_atom": 42, "magnetic_order": "ferromagnetic", "kind_of_order_is_decided_in_this_method": false}, "notes_on_the_results": {"notes": ["The run for the nuclei lost most of the crystal's weak moments, so its values aren't those of the magnetic state.", "By Löwdin's projections, Ge's p orbital along the axis of Vzz holds 0.91 electrons, and the two across it 0.86 each on average. These counts move charge from anions to cations, so they compare only between sites with like neighbours, and to about 0.03 electron. In our tests an imbalance of under 0.2 electron followed the gradient poorly.", "The gradient at Pd1, Pd2, Pd3, Pd4 and Pd5 is what is left of large parts that cancel. In our repeats of gradients over 0.3 × 10²¹ V/m² that passed our other checks, our DFT code's and VASP's sizes differed by over a quarter at 3 of 36 sites of Pd and 12 of 55 of Pt.", "At Pd1, Pd2, Pd3, Pd4, Pd5, Ag1 and Ag2, a coarser mesh of k-points may change the gradient by up to a quarter, or by 0.04 × 10²¹ V/m² where it is small.", "The remaining notes are on the crystal's structure and ground state.", "The magnetic order is undecided, since the lowest states are too close to rank with confidence. DFT often gives a metal weak moments that the real one lacks, so this one's may not be real."]}, "run_times": {"this_property": ["Our DFT code, r²SCAN single point with electric field gradients, 2 runs (16 atoms, spin-polarised): 86 s (392 k-points) and 2.8 min (726 k-points) on 16 vCPUs (Intel Xeon).", "Our DFT code, r²SCAN single point (16 atoms, 1,152 k-points, spin-polarised): 3.1 min on 16 vCPUs (Intel Xeon).", "Together these used 2.0 vCPU-hours."]}}